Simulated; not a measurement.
{"formula": "KAlSiO4", "space_group": "P6_3", "property": "infrared spectrum", "method": {"name": "r²SCAN, from the harmonic vibrations at Γ and the Born charges", "program": "dft", "known_error": "In our tests of r²SCAN on 200 measured infrared and Raman lines of 41 crystals, half of the frequencies were within 1.6% and nine in ten within 7%, soft ones worst, but no intensity was compared with a measurement."}, "notes": ["By symmetry, the optical modes are 7E2, seen in Raman spectra alone; 6A + 6E1, seen in both Raman and infrared spectra; and 7B, seen in neither.", "Only a few kinds of bond are examined in naming a mode's motion, so it may also stretch others.", "The lines are at their harmonic, transverse frequencies. Stability away from Γ wasn't calculated. Intensities are areas, averaged over directions and for a mole of the formula as it's written. A relative one has the largest as 100, and is null where symmetry forbids the line. Brackets give the direction of the field that is absorbed. Only the main shares of the kinetic energy are given.", "The remaining notes are on the crystal's structure and ground state.", "The gap in r²SCAN is typically 20 to 30% too narrow, by our tests."], "structure": {"cell": {"a": 5.147, "c": 8.777}, "sites": [["K", "2a", 0, 0, 0], ["Al", "2b", "1/3", "2/3", 0.1929], ["Si", "2b", "1/3", "2/3", 0.8108], ["O", "2b", "1/3", "2/3", 0.9951], ["O", "6c", 0.0149, 0.6239, 0.7527]], "relaxed_in": "r²SCAN", "starting_structure": "a calculated one from the Materials Project"}, "values": {"infrared_active_lines": 12, "strongest_line_cm-1": 986, "its_intensity_km_per_mol": 1810, "total_intensity_km_per_mol": 4363, "highest_polar_longitudinal_frequency_cm-1": 1129, "lines": [{"frequency_cm-1": 58, "symmetry": "E2", "relative_intensity": null, "raman_active": true, "kinetic_energy": "O 70%, Si 15%"}, {"frequency_cm-1": 71, "symmetry": "E1 (⊥ c)", "relative_intensity": 0, "raman_active": true, "kinetic_energy": "O 99%"}, {"frequency_cm-1": 113, "symmetry": "A (∥ c)", "relative_intensity": 4, "raman_active": true, "kinetic_energy": "K 75%, O 15%"}, {"frequency_cm-1": 115, "symmetry": "E2", "relative_intensity": null, "raman_active": true, "kinetic_energy": "K 100%"}, {"frequency_cm-1": 133, "symmetry": "E1 (⊥ c)", "relative_intensity": 6, "raman_active": true, "kinetic_energy": "K 74%, O 16%"}, {"frequency_cm-1": 138, "symmetry": "B", "relative_intensity": null, "raman_active": false, "kinetic_energy": "K 99%"}, {"frequency_cm-1": 229, "symmetry": "E2", "relative_intensity": null, "raman_active": true, "kinetic_energy": "O 84%"}, {"frequency_cm-1": 275, "symmetry": "B", "relative_intensity": null, "raman_active": false, "kinetic_energy": "O 71%, Si 23%"}, {"frequency_cm-1": 314, "symmetry": "E2", "relative_intensity": null, "raman_active": true, "kinetic_energy": "O 86%"}, {"frequency_cm-1": 333, "symmetry": "B", "relative_intensity": null, "raman_active": false, "kinetic_energy": "O 78%, Al 19%"}, {"frequency_cm-1": 345, "symmetry": "A (∥ c)", "relative_intensity": 0, "raman_active": true, "kinetic_energy": "O 94%"}, {"frequency_cm-1": 373, "symmetry": "E1 (⊥ c)", "relative_intensity": 5, "raman_active": true, "kinetic_energy": "O 93%"}, {"frequency_cm-1": 431, "symmetry": "A (∥ c)", "relative_intensity": 20, "raman_active": true, "kinetic_energy": "O 67%, Al 23%"}, {"frequency_cm-1": 445, "symmetry": "B", "relative_intensity": null, "raman_active": false, "kinetic_energy": "O 49%, Al 36%, Si 16%"}, {"frequency_cm-1": 446, "symmetry": "E1 (⊥ c)", "relative_intensity": 26, "raman_active": true, "kinetic_energy": "O 55%, Al 27%, Si 18%"}, {"frequency_cm-1": 452, "symmetry": "E2", "relative_intensity": null, "raman_active": true, "kinetic_energy": "O 62%, Al 23%"}, {"frequency_cm-1": 624, "symmetry": "B", "relative_intensity": null, "raman_active": false, "kinetic_energy": "O 39%, Si 32%, Al 28%"}, {"frequency_cm-1": 648, "symmetry": "A (∥ c)", "relative_intensity": 0, "raman_active": true, "kinetic_energy": "Al 46%, Si 44%"}, {"frequency_cm-1": 689, "symmetry": "E1 (⊥ c)", "relative_intensity": 20, "raman_active": true, "kinetic_energy": "Al 40%, Si 33%, O 27%"}, {"frequency_cm-1": 691, "symmetry": "E2", "relative_intensity": null, "raman_active": true, "kinetic_energy": "Al 40%, Si 32%, O 27%"}, {"frequency_cm-1": 969, "symmetry": "A (∥ c)", "relative_intensity": 30, "raman_active": true, "kinetic_energy": "O 85%", "motion": "stretches Si–O"}, {"frequency_cm-1": 986, "symmetry": "E2", "relative_intensity": null, "raman_active": true, "kinetic_energy": "O 70%, Si 26%", "motion": "stretches Si–O"}, {"frequency_cm-1": 986, "symmetry": "E1 (⊥ c)", "relative_intensity": 100, "raman_active": true, "kinetic_energy": "O 70%, Si 26%", "motion": "stretches Si–O"}, {"frequency_cm-1": 1020, "symmetry": "B", "relative_intensity": null, "raman_active": false, "kinetic_energy": "O 88%", "motion": "stretches Si–O"}, {"frequency_cm-1": 1041, "symmetry": "A (∥ c)", "relative_intensity": 28, "raman_active": true, "kinetic_energy": "O 88%", "motion": "stretches Si–O"}, {"frequency_cm-1": 1118, "symmetry": "B", "relative_intensity": null, "raman_active": false, "kinetic_energy": "O 75%, Si 22%", "motion": "stretches Si–O"}]}, "ground_state": {"method": "r²SCAN", "program": "dft", "energy_above_hull_meV_per_atom": 0, "magnetic_order": "none"}, "notes_on_the_results": {"notes": ["The Born charges, as means over directions and each element's atoms, are 1.18 for K, 2.68 for Al, 3.07 for Si and −1.73 for O. A line's dipole needn't follow from the mean Born charges, since their principal values run from −2.84 to −1.21 for O."]}, "run_times": {"this_property": ["r²SCAN DFPT Γ-point phonons, permittivity and Born charges with their ground state (14 atoms, 75 k-points, further k-points of its own for the field's response): 18 s on 16 vCPUs (AMD EPYC)."]}}